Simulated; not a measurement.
{"material": "amorphous La₀.₇Si₀.₃O₁.₆₅ on monolayer MoSe₂", "family": "amorphous insulators on monolayer channels", "design": {"channel": "MoSe2", "host": "La", "guest": "Si", "share": 0.3, "nitrogen": 0}, "what": "one cell of amorphous La₀.₇Si₀.₃O₁.₆₅", "formula": "La26O61Si11", "method": "Quenched from the melt with the learned potential PET-MAD, which also gave the vibrations, and relaxed with its cell in r²SCAN (our DFT code). The gap with vibrations is from one snapshot, so its difference from the gap at rest is noisy. A gap is at Γ. It passes over one filled level for every 20 anions, and up to as many empty ones that are spread over fewer than ten atoms. The optical permittivity is from r²SCAN in VASP.", "check_against_measurements": {"summary": "This method failed its check, against 20 barriers for holes by photoemission on MoS₂ and WS₂ of one or more layers. A change of insulator was 1.31 eV off (root mean square), where 0.5 was allowed and predicting no change gives 1.28. The values were 1.0 eV off, and the worst, one each of TiO₂ and ZnO, 2.5 eV. Three changes of channel on silica were 0.95 eV off, against 0.57. Six conduction edges by internal photoemission were from 0.4 eV too low to 1.4 eV too high. These figures are from before hydrogen was tethered to the anions in the melt. The channel's gap, which the barrier for electrons subtracts, is unchecked, as are the density, the permittivity and the bonds.", "properties": {}}, "caveats": ["By our own rule, a cell is partly crystallised if its cations' strongest Bragg peak is over half a perfect crystal's. Glassy ones have 0.15 to 0.4 of it, and some lie between.", "The hybrid's gaps of these glasses can miss those of real films by about 2 eV either way. Silica's is 9.9 eV against a measured 8.9 (Afanas'ev and Stesmans, 2000)."], "quench_ps": 14.4, "partly_crystallised": false, "density_g_cm3": 5.237, "optical_permittivity_zz": 3.574, "gap_ev": {"r2scan": 4.332, "hse06": 5.407, "dielectric_dependent_pbe0": 6.411, "dielectric_dependent_pbe0_with_vibrations": 6.252}, "cations": {"La": {"anions_around": 6.962, "median_bond_angstrom": 2.51}, "Si": {"anions_around": 4.0, "median_bond_angstrom": 1.63}}, "largest_force_left_ev_angstrom": 0.051, "structure_from_learned_potential": {"lattice_angstrom": [[11.562, 0.0, 0.0], [0.0, 11.562, 0.0], [0.0, 0.0, 11.562]], "sites_fractional": [["O", 0.0943, 0.0696, 0.1426], ["La", 0.1999, 0.9412, 0.2775], ["La", 0.8663, 0.3688, 0.0975], ["O", 0.4988, 0.0478, 0.6341], ["La", 0.6877, 0.2035, 0.3026], ["La", 0.5038, 0.4972, 0.8718], ["O", 0.1146, 0.8435, 0.7044], ["O", 0.1126, 0.4, 0.7613], ["Si", 0.0591, 0.8299, 0.8339], ["O", 0.2887, 0.3324, 0.3498], ["O", 0.6326, 0.2057, 0.5047], ["O", 0.4586, 0.6777, 0.9106], ["O", 0.3008, 0.0188, 0.4515], ["O", 0.7649, 0.1746, 0.1076], ["Si", 0.0925, 0.2052, 0.1005], ["La", 0.8687, 0.9044, 0.4163], ["O", 0.1125, 0.7132, 0.8919], ["O", 0.5455, 0.5328, 0.6707], ["O", 0.3295, 0.0658, 0.1757], ["La", 0.3361, 0.3695, 0.1415], ["O", 0.2632, 0.6584, 0.3591], ["La", 0.4, 0.5178, 0.5366], ["O", 0.8879, 0.4678, 0.4736], ["O", 0.919, 0.5555, 0.0353], ["O", 0.1347, 0.7445, 0.192], ["O", 0.3737, 0.3226, 0.6312], ["O", 0.3099, 0.4817, 0.9665], ["O", 0.6842, 0.2856, 0.7737], ["O", 0.0803, 0.8913, 0.439], ["La", 0.3381, 0.7669, 0.7731], ["O", 0.7268, 0.871, 0.735], ["La", 0.8917, 0.0272, 0.0657], ["O", 0.4143, 0.6102, 0.187], ["La", 0.5394, 0.8261, 0.022], ["O", 0.6843, 0.402, 0.9674], ["O", 0.5202, 0.0597, 0.3196], ["O", 0.7556, 0.5102, 0.7715], ["Si", 0.4415, 0.0134, 0.758], ["La", 0.6963, 0.3923, 0.5713], ["O", 0.9368, 0.0348, 0.5897], ["Si", 0.1514, 0.6279, 0.267], ["La", 0.0983, 0.3779, 0.3872], ["La", 0.6426, 0.7155, 0.6339], ["O", 0.0513, 0.5935, 0.3553], ["La", 0.4199, 0.223, 0.4692], ["Si", 0.3894, 0.6942, 0.2958], ["O", 0.5015, 0.226, 0.1776], ["La", 0.9779, 0.1994, 0.7904], ["O", 0.535, 0.023, 0.0877], ["O", 0.8415, 0.0332, 0.8436], ["La", 0.6201, 0.5484, 0.2799], ["Si", 0.1643, 0.5039, 0.6826], ["O", 0.8738, 0.9015, 0.2204], ["O", 0.7617, 0.8665, 0.9732], ["O", 0.0623, 0.2012, 0.4993], ["O", 0.1633, 0.1489, 0.782], ["La", 0.9519, 0.5625, 0.8434], ["La", 0.7034, 0.0695, 0.636], ["O", 0.8582, 0.2395, 0.6061], ["Si", 0.8394, 0.594, 0.4396], ["O", 0.4539, 0.3209, 0.9601], ["O", 0.5339, 0.409, 0.4299], ["Si", 0.8089, 0.8948, 0.8428], ["O", 0.1867, 0.5197, 0.1879], ["La", 0.2566, 0.6561, 0.0287], ["O", 0.6773, 0.9065, 0.5025], ["La", 0.8457, 0.7194, 0.1269], ["La", 0.2958, 0.3004, 0.8171], ["O", 0.0683, 0.9419, 0.9166], ["La", 0.0949, 0.707, 0.5224], ["La", 0.1607, 0.0232, 0.5979], ["La", 0.5919, 0.1936, 0.9733], ["O", 0.3214, 0.8511, 0.985], ["O", 0.4254, 0.1219, 0.8466], ["O", 0.9181, 0.8008, 0.8249], ["O", 0.9912, 0.2035, 0.0009], ["La", 0.2504, 0.0287, 0.9616], ["O", 0.8594, 0.1245, 0.3996], ["O", 0.8933, 0.709, 0.5056], ["Si", 0.4654, 0.0878, 0.1923], ["O", 0.3815, 0.831, 0.2684], ["O", 0.2892, 0.5542, 0.7269], ["O", 0.0649, 0.6037, 0.6871], ["O", 0.8844, 0.3622, 0.8737], ["La", 0.4762, 0.9046, 0.4557], ["O", 0.4493, 0.7638, 0.6095], ["O", 0.4872, 0.6753, 0.3936], ["O", 0.7033, 0.5887, 0.4864], ["O", 0.8167, 0.6284, 0.3043], ["Si", 0.9302, 0.1579, 0.5166], ["O", 0.2131, 0.2392, 0.0367], ["O", 0.3107, 0.9653, 0.734], ["Si", 0.7493, 0.3886, 0.8433], ["O", 0.0481, 0.2953, 0.1977], ["O", 0.7335, 0.3851, 0.245], ["O", 0.5071, 0.909, 0.8246], ["O", 0.6547, 0.688, 0.1263], ["O", 0.1824, 0.4882, 0.5438]]}, "structure_after_r2scan": {"lattice_angstrom": [[11.813, -0.075, -0.147], [-0.075, 11.414, -0.093], [-0.147, -0.093, 11.517]], "sites_fractional": [["O", 0.0871, 0.0744, 0.1591], ["La", 0.1912, 0.9443, 0.2873], ["La", 0.8609, 0.3646, 0.1062], ["O", 0.489, 0.0675, 0.6209], ["La", 0.6886, 0.1804, 0.3019], ["La", 0.5447, 0.5445, 0.9226], ["O", 0.1351, 0.8366, 0.7097], ["O", 0.1017, 0.3993, 0.7644], ["Si", 0.0773, 0.8207, 0.8365], ["O", 0.2731, 0.3253, 0.3487], ["O", 0.6344, 0.2045, 0.4972], ["O", 0.5414, 0.7287, 0.8288], ["O", 0.2965, 0.016, 0.4549], ["O", 0.7634, 0.1678, 0.1026], ["Si", 0.0903, 0.2074, 0.1073], ["La", 0.8578, 0.8991, 0.4242], ["O", 0.1251, 0.703, 0.8973], ["O", 0.5398, 0.5176, 0.6712], ["O", 0.3238, 0.0503, 0.1685], ["La", 0.3264, 0.3742, 0.1639], ["O", 0.2596, 0.6316, 0.3579], ["La", 0.389, 0.511, 0.5405], ["O", 0.8829, 0.4558, 0.4687], ["O", 0.9066, 0.5565, 0.0391], ["O", 0.1229, 0.7465, 0.2152], ["O", 0.3611, 0.3158, 0.6189], ["O", 0.3646, 0.6004, 0.9338], ["O", 0.6812, 0.2779, 0.7787], ["O", 0.0777, 0.8902, 0.4493], ["La", 0.3416, 0.7453, 0.7756], ["O", 0.7437, 0.8607, 0.7325], ["La", 0.8927, 0.0263, 0.07], ["O", 0.4135, 0.582, 0.1991], ["La", 0.5682, 0.8565, 0.9814], ["O", 0.6908, 0.3944, 0.9739], ["O", 0.5108, 0.0489, 0.3147], ["O", 0.7544, 0.508, 0.7808], ["Si", 0.4518, 0.0466, 0.7539], ["La", 0.6867, 0.3856, 0.5779], ["O", 0.9173, 0.021, 0.5909], ["Si", 0.1446, 0.6145, 0.261], ["La", 0.0797, 0.358, 0.3999], ["La", 0.6274, 0.7039, 0.6474], ["O", 0.0491, 0.5654, 0.3428], ["La", 0.4204, 0.2147, 0.461], ["Si", 0.3828, 0.676, 0.3012], ["O", 0.4806, 0.2279, 0.187], ["La", 0.9879, 0.2027, 0.7937], ["O", 0.5285, 0.0358, 0.0815], ["O", 0.8664, 0.0271, 0.8434], ["La", 0.6068, 0.5264, 0.2911], ["Si", 0.1468, 0.5006, 0.6784], ["O", 0.8492, 0.8987, 0.2236], ["O", 0.7859, 0.8599, 0.9671], ["O", 0.0551, 0.1907, 0.5299], ["O", 0.1725, 0.15, 0.7838], ["La", 0.9559, 0.559, 0.8522], ["La", 0.698, 0.0637, 0.6535], ["O", 0.8519, 0.2317, 0.6184], ["Si", 0.831, 0.5806, 0.4342], ["O", 0.4423, 0.3617, 0.9701], ["O", 0.5199, 0.4062, 0.4267], ["Si", 0.8319, 0.8883, 0.8362], ["O", 0.1846, 0.5306, 0.1572], ["La", 0.2651, 0.7043, 0.0535], ["O", 0.6679, 0.9108, 0.5027], ["La", 0.8216, 0.7121, 0.1267], ["La", 0.3053, 0.3276, 0.8062], ["O", 0.0964, 0.9315, 0.9244], ["La", 0.0872, 0.6987, 0.5119], ["La", 0.17, 0.0183, 0.6081], ["La", 0.5749, 0.2126, 0.9746], ["O", 0.3614, 0.8581, 0.9651], ["O", 0.4137, 0.1565, 0.8384], ["O", 0.9389, 0.7959, 0.8204], ["O", 0.9914, 0.2028, 0.005], ["La", 0.2629, 0.0399, 0.9513], ["O", 0.8662, 0.1301, 0.3993], ["O", 0.8937, 0.7, 0.4878], ["Si", 0.4549, 0.085, 0.1894], ["O", 0.3615, 0.8096, 0.2626], ["O", 0.2739, 0.5417, 0.72], ["O", 0.0534, 0.6033, 0.6832], ["O", 0.8829, 0.3579, 0.8783], ["La", 0.4728, 0.8967, 0.4575], ["O", 0.4357, 0.7559, 0.6043], ["O", 0.4842, 0.6716, 0.3968], ["O", 0.7019, 0.5783, 0.4878], ["O", 0.7999, 0.6076, 0.297], ["Si", 0.9222, 0.1493, 0.5289], ["O", 0.2096, 0.2418, 0.0477], ["O", 0.3396, 0.9628, 0.7488], ["Si", 0.7505, 0.3827, 0.8473], ["O", 0.0442, 0.3028, 0.2007], ["O", 0.7182, 0.3666, 0.2466], ["O", 0.5692, 0.01, 0.8234], ["O", 0.6336, 0.6742, 0.0765], ["O", 0.1647, 0.4798, 0.5408]]}, "run_times": ["r²SCAN and HSE06 on the channel in our DFT code, 2 runs (3 to 12 atoms): 10 to 58 s each on 16 vCPUs (AMD EPYC).", "melt, quench and vibrations of the glass with PET-MAD, 6 runs (98 atoms): 1,743 to 2,119 s each on 4 vCPUs (AMD EPYC).", "r²SCAN relaxation of the glass in our DFT code, 6 runs (98 atoms): 202 to 848 s each on 16 vCPUs (AMD EPYC, Intel Xeon).", "levels of the glass in our DFT code, once with HSE06 and twice with dielectric-dependent PBE0, 6 runs (98 atoms): 207 to 514 s each on 16 vCPUs (AMD EPYC).", "melt and quench of the film with PET-MAD, 16 runs (126 atoms): 1,905 to 2,427 s each on 4 vCPUs (AMD EPYC).", "relaxation of the sheet on the film with PET-MAD and D3, 16 runs (162 atoms): 372 to 684 s each on 4 vCPUs (AMD EPYC).", "r²SCAN+rVV10 relaxation of the stack in our DFT code, 15 runs (162 atoms): 91 to 214 s each on 16 vCPUs (AMD EPYC, Intel Xeon).", "r²SCAN+rVV10 relaxation of the stack in our DFT code, with no result as it stopped with an error, 2 runs: 268 to 333 s each on 16 vCPUs (AMD EPYC)."]}